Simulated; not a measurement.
{"formula": "Li8BaAg4", "space_group": "I4/mmm", "property": "Bader charges", "method": {"name": "r²SCAN, with Bader's analysis of the density", "program": "our DFT code", "known_error": "In our tests on over 100 crystals, our DFT code's and VASP's mean charges of an element differed by 0.01 e in the median, and by about 0.3 e at most, in perchlorates, where our DFT code's match a calculation with all the electrons."}, "notes": ["A Bader charge is not an oxidation state: in a salt it's usually smaller, and in an alloy it also counts how the atoms share the space.", "Our own script averages the atoms' charges, and gives any maximum of the density on a bond between two like atoms of a non-metal or metalloid to those atoms.", "Electrons between the atoms, as in an electride, count as an atom's unless the density has a maximum there."], "values": {"mean_charges_e": {"Li": 0.85, "Ba": 1.05, "Ag": -1.95}, "mean_basin_volumes_Å3": {"Li": 4.3, "Ba": 32.8, "Ag": 48.8}}, "structure": {"cell": {"a": 9.618, "c": 5.664}, "sites": [["Li", "8i", 0.3535, 0, 0], ["Li", "8j", 0.2607, 0.5, 0], ["Ba", "2a", 0, 0, 0], ["Ag", "8f", 0.25, 0.25, 0.25]], "relaxed_in": "r²SCAN", "starting_structure": "a calculated one from the Alexandria database"}, "ground_state": {"method": "r²SCAN", "program": "our DFT code", "energy_above_hull_meV_per_atom": 18, "magnetic_order": "none"}, "run_times": {"this_property": ["Our DFT code, r²SCAN single point with Bader charges (13 atoms, 360 k-points): 29 s on 4 vCPUs (Intel Xeon)."]}}